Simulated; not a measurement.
{"formula": "Nb4AlC3", "space_group": "P6_3/mmc", "property": "the elastic constants, and the bulk, shear and Young's moduli, in a hybrid", "method": {"name": "small strains in a hybrid, starting from the crystal as relaxed in PBE0", "program": "dft", "run_in": "PBE0", "as_run": ["The DFT code strained the relaxed crystal in PBE0. Its stresses are corrected for a coarse k-mesh by runs of r²SCAN. r²SCAN has next to no gap there, so a second coarse mesh checks that correction. With unscreened exchange a metal's shear constants may be further off."], "in_general": "The crystal is strained slightly along each independent direction, in the hybrid that relaxed it and its own magnetic order. Each cell's atoms are relaxed on a coarse k-mesh, and r²SCAN's change of stress on a fine one corrects for that, except in a magnetic or correlated insulator, or where a strain nearly closes r²SCAN's gap. The moduli are Hill's means at 0 K. The DFT code relaxes the crystal and each strained cell's atoms, and gives the stresses. Our own scripts combine them and fit the constants.", "caveats": ["Those differ slightly, which adds to the error of any difference between the runs, and can by itself fail a check."]}, "caution": "Some of these results are doubtful; see the notes after them.", "values": {"bulk_modulus_in_GPa": 239, "shear_modulus_in_GPa": 165, "Young's_modulus_in_GPa": 403}, "structure": {"cell": {"a": 3.126, "c": 24.116}, "sites": [["Nb", "4e", 0, 0, 0.1567], ["Nb", "4f", "1/3", "2/3", 0.0553], ["Al", "2c", "1/3", "2/3", 0.25], ["C", "2a", 0, 0, 0], ["C", "4f", "1/3", "2/3", 0.6081]], "relaxed_in": "PBE0", "starting_structure": "a calculated one from the Materials Project"}, "notes_on_the_results": {"notes": ["The DFT code strained the relaxed crystal in PBE0. Its stresses are corrected for a coarse k-mesh by runs of r²SCAN. r²SCAN has next to no gap there, so a second coarse mesh checks that correction. With unscreened exchange a metal's shear constants may be further off.", "Elastic constants in GPa (atoms relaxed under strains of about 2%, x along a and y in the plane of a and b): C₁₁ = 474, C₁₂ = 127, C₁₃ = 147, C₃₃ = 368, C₄₄ = 182.", "A polycrystal, by Hill's mean: bulk modulus 239 GPa, shear modulus 165 GPa, Young's modulus 403 GPa, Poisson's ratio 0.22.", "A strain moves atoms by up to 0.06 Å, so a constant may depend on the strain's size.", "With 162 k-points on the coarse mesh in place of 64, the bulk and shear moduli are 238 and 160 GPa, and single strains' stiffnesses move by up to 9%.", "Held at PBE0's lattice and not its own, and with its atoms relaxed, r²SCAN gives a bulk modulus of 244 GPa and a shear modulus of 160 GPa."], "on_the_method": {"caveats": ["With 162 k-points on the coarse mesh in place of 64, the bulk and shear moduli are 238 and 160 GPa, and single strains' stiffnesses move by up to 9%."]}}, "run_times": {"this_calculation": ["r²SCAN relaxation in a fixed cell for the elastic constants, 5 runs (16 atoms, 972 k-points): from 18 s (5 steps) to 92 s (6 steps) on 16 vCPUs, summing to 4.2 min.", "PBE0 relaxation in a fixed cell for the elastic constants, 4 runs (16 atoms, 64 k-points): from 82 s to 7.1 min (both of those: 5 steps) on 16 vCPUs, summing to 13 min.", "r²SCAN single point for the elastic constants, 8 runs (16 atoms): from 6 s (64 k-points) to 13 s (162 k-points) on 4 vCPUs (AMD EPYC), summing to 68 s.", "r²SCAN single point for the elastic constants, 4 runs (16 atoms, 972 k-points): 4 to 16 s each on 16 vCPUs (AMD EPYC), summing to 35 s.", "PBE0 single point for the elastic constants, 4 runs (16 atoms, 162 k-points): 85 s to 3.5 min each on 16 vCPUs, summing to 10 min.", "Together these used 7.4 vCPU-hours."]}}